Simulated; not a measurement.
{"formula": "CoS2", "space_group": "Pnma", "property": "spin–orbit splittings at the band edges", "method": {"name": "r²SCAN with spin–orbit coupling", "program": "dft", "known_error": "In our tests on 11 semiconductors with no atom heavier than tellurium, r²SCAN's split-off energies were typically 5% under the measured ones (in Carrier and Wei, arXiv:cond-mat/0403409), while its gaps are usually too narrow, and its spin splittings have had only one test against measurement (Sakano et al., arXiv:1205.3005)."}, "notes": ["The bands, and so the gap, were made self-consistent with spin–orbit coupling, with no atom moved.", "The crystal has an inversion, which with time reversal keeps every level twofold, so no band's spins are split.", "Coordinates of k are in the reciprocal axes of the conventional cell."], "caution": "The crystal's structure or ground state is in some doubt; see the notes after the results.", "structure": {"cell": {"a": 19.136, "b": 3.349, "c": 5.447}, "sites": [["Co", "4c", 0.0759, 0.25, 0.0709], ["Co", "4c", 0.3039, 0.25, 0.0444], ["S", "4c", 0.1236, 0.25, 0.4418], ["S", "4c", 0.2649, 0.25, 0.6661], ["S", "4c", 0.3576, 0.25, 0.4267], ["S", "4c", 0.4924, 0.25, 0.717]], "relaxed_in": "r²SCAN", "starting_structure": "a guess, made by putting other elements into another crystal's structure, and relaxing or resizing it with learned potentials"}, "values": {"r²SCAN_gap_without_the_coupling_eV": 0.13, "r²SCAN_gap_with_the_coupling_eV": 0.13, "valence_top_at": "near k = (0, 0.11, 0)", "conduction_bottom_at": "near k = (0, 0.4, 0.42)", "valence_spin_splitting_meV": 0, "valence_spin_splitting_coefficient_α_eV_Å": 0, "conduction_spin_splitting_meV": 0, "conduction_spin_splitting_coefficient_α_eV_Å": 0}, "measured": ["Measured on CoS2 (Pa-3): band gap 0 eV (a metal, no gap)."], "ground_state": {"method": "r²SCAN", "program": "dft", "energy_above_hull_meV_per_atom": 34, "magnetic_order": "none"}, "notes_on_the_results": {"notes": ["Without the coupling, neither edge is a threefold level that lies clear of the other bands, so no split-off energy is given.", "The remaining notes are on the crystal's structure and ground state.", "The crystal lies 34 meV per atom above another structure of this formula, a measured one (COD 9007682) in space group Pa-3.", "In r²SCAN, a gap as narrow as this crystal's is often half the real one, or less."]}, "run_times": {"this_property": ["r²SCAN+SOC single point with band energies (24 atoms, 48 k-points, with a search for the band edges over many further k-points): 42 s on 16 vCPUs (Intel Xeon)."]}}